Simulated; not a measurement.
{"formula": "Cu2SiSe3", "space_group": "Cc", "property": "point defect", "of": {"defect": "Ni on Cu's site", "site": ["Cu", "4a", 0.0088, 0.2548, 0.5013]}, "method": {"name": "DD-RSH-CAM supercell at one k-point, with the atoms held where r²SCAN left them after a search in PBEsol, and corrected for its size", "program": "VASP 6.6.1, with our DFT code for the band gap and the permittivities, and pydefect 0.10.1 for the correction", "known_error": "Only four levels of V to Ni in semiconductors were checked, which were 0.5 eV from measured ones on average and up to 1.2."}, "notes": ["Where Ni has a partly filled d or f shell, its levels are less sure, since its structures and spins are r²SCAN's, and a hybrid too can misplace such a shell.", "Only the nearest neighbours are listed, so longer bonds may be left out.", "The remaining notes are on the crystal's structure and ground state.", "r²SCAN puts Cu's and Ag's filled d levels too high, so such a compound's gap is typically 0.6 to 1.1 eV too narrow, and can close."], "values": {"host_band_gap_eV": 1.79, "stable_charges": [1, 0], "transition_levels": [{"charges": "+1/0", "above_valence_band_eV": 1.27, "below_conduction_band_eV": 0.51}]}, "structure": {"cell": {"a": 6.676, "b": 11.727, "c": 6.681, "beta": 108.48}, "sites": [["Cu", "4a", 0, 0.0867, 0], ["Cu", "4a", 0.0088, 0.2548, 0.5013], ["Si", "4a", 0.0262, 0.4151, 0.0227], ["Se", "4a", 0.3828, 0.4152, 0.1217], ["Se", "4a", 0.3876, 0.0786, 0.143], ["Se", "4a", 0.3875, 0.2418, 0.6251]], "relaxed_in": "r²SCAN", "starting_structure": "a calculated one from the Materials Project"}, "ground_state": {"method": "r²SCAN", "program": "our DFT code", "energy_above_hull_meV_per_atom": 19, "magnetic_order": "none"}, "notes_on_the_results": {"notes": ["Charges from +3 to −1 were calculated, in a supercell of 48 atoms whose images lie 10.2 Å apart. There, at one mean-value k-point, away from Γ, VASP relaxed 22 defect structures with PBEsol, and then, with r²SCAN, the best at each charge that the defect held. A relaxation stops, often at its first step in the second functional, once it is predicted to gain under 4 meV more in the first or 8 meV in the second, and that gain is counted. One that runs out of steps may have up to 50 meV left. The size correction (after Kumagai and Oba) uses a static permittivity of 11.2 to 13.8 by axis. Of two sites it is on the one that is lowest at a charge of +1, by 0.10 eV in PBEsol. Its other charges were started only there, and on another site its levels may differ.", "VASP then ran DD-RSH-CAM on three of the defect's structures and on the perfect cell, with the atoms held. Those are the states that were stable in r²SCAN or might become so, and the hybrid hasn't tested any other charge. The valence-band top is the perfect cell's highest level, moved by r²SCAN's step from its k-point to the true top, and the gap of 1.8 eV is DD-RSH-CAM's by our DFT code. DD-RSH-CAM's share of exact exchange falls from 100% at short range to 10% at long range, which is the inverse of the crystal's electronic permittivity, and is half way between at 0.4 Å. In our tests DD-RSH-CAM gives Cu₂O its measured gap, but makes those of CuCl, CuBr and CuI 0.5 to 0.8 eV too wide.", "As the Fermi level rises through the gap, the defect's charge goes from +1 to 0. (+1/0) lies 1.27 eV above the valence-band top and 0.51 eV below the conduction-band bottom. No negative state was found to be stable in the gap.", "Counting from the valence-band top, the study from r²SCAN's energies, in HSE06's gap of 1.4 eV, has (+1/0) at 0.55 eV; (0/−1) at 1.29 eV. That puts (+1/0) 0.84 eV and (0/−1) 0.11 eV below HSE06's conduction-band bottom.", "At a charge of +1, with two unpaired electrons and 94% of the atoms' spin on one Ni, it has 4 Se at 2.36 to 2.40 Å, where Cu had 4 Se at 2.38 to 2.42 Å. At a charge of 0, with one unpaired electron and 97% of the atoms' spin on one Ni, it has 4 Se at 2.36 Å, where Cu had 4 Se at 2.38 to 2.42 Å."]}, "run_times": {"this_property": ["Our DFT code, r²SCAN DFPT permittivity and Born charges with their ground state (12 atoms, 180 k-points, 180-point k-mesh for the density and further k-points of its own for the field's response): 4.4 min on 16 vCPUs (AMD EPYC).", "Our DFT code, RPA@r²SCAN dielectric matrix at one q-point with its ground state (12 atoms, 3 k-points, 1,035 empty bands, 150 eV screening cutoff): 32 s on 16 vCPUs (AMD EPYC).", "Our DFT code, DD-RSH-CAM single point (12 atoms, 4×4×4 k-mesh): 2.3 min on 16 vCPUs (AMD EPYC).", "Our DFT code, DD-RSH-CAM's screened stand-in single point with band energies (12 atoms, 4×4×4 k-mesh, bands at 1 k-point): 2.8 min on 16 vCPUs (AMD EPYC).", "Our DFT code, r²SCAN single point (12 atoms, 36 k-points): 16 s on 4 vCPUs (AMD EPYC).", "Our DFT code, HSE06 single point with band energies (12 atoms, 4×4×4 k-mesh, bands at 1 k-point): 2.0 min on 16 vCPUs (AMD EPYC).", "Our DFT code, r²SCAN single point with band energies (12 atoms, 80 k-points, bands at 4 k-points): 26 s on 4 vCPUs (AMD EPYC).", "Our DFT code, r²SCAN DFPT Γ-point phonons, permittivity and Born charges with their ground state (12 atoms, 180 k-points, 180-point k-mesh for the density and further k-points of its own for the field's response): 3.1 min on 16 vCPUs (AMD EPYC).", "pydefect, finite-size charge corrections, 25 runs: 2 to 3 s each on 4 vCPUs (AMD EPYC), summing to 56 s.", "Its runs, timed or not, include those on the perfect crystal, and the semilocal search for the defect's structures."]}}